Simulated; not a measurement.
{"material": "amorphous Si₀.₆Mg₀.₄O₁.₆ on GaN", "family": "amorphous insulators on GaN and silicon carbide", "design": {"channel": "GaN", "host": "Si", "guest": "Mg", "share": 0.4, "nitrogen": 0}, "what": "one cell of amorphous Si₀.₆Mg₀.₄O₁.₆", "formula": "Mg18O72Si27", "method": "Quenched from the melt with the learned potential PET-MAD, which also gave the vibrations, and relaxed with its cell in r²SCAN (our DFT code). The gap with vibrations is from one snapshot, so its difference from the gap at rest is noisy. A gap is at Γ. It passes over one filled level for every 20 anions, and up to as many empty ones that are spread over fewer than ten atoms. The optical permittivity is from r²SCAN in VASP.", "check_against_measurements": {"summary": "Barriers for holes were compared with 18 photoemission values from three groups, mostly of simple oxides on GaN. A change of insulator within one group's values was 0.63 eV off, against 1.03 eV for predicting no change, but among the metal oxides alone it was hardly better than predicting no change. Barriers for electrons failed the same check (1.6 eV off, no better than no change), and oxynitrides, the interface's own dipole and the other properties are unchecked.", "properties": {"barrier for holes": {"bar": "missed, with an error in a change of 0.63 eV, where 0.5 was allowed and predicting no change gives 1.03", "least_change_taken_as_resolved": "0.65 eV"}}, "failed": {"barrier for electrons": "an error in a change of 1.63 eV, against a bar of 0.50 and 1.60 for predicting no change"}}, "known_limit": "Against 12 measured cases on GaN and SiC, ten of this method's conduction edges were within about 0.8 eV, as often high as low. MgO's was about 3 eV too low, and that of an oxide of Al and Ti 1.5 eV too high. So a change in the barrier for electrons between insulators was no better than predicting none.", "caveats": ["By our own rule, a cell is partly crystallised if its cations' strongest Bragg peak is over half a perfect crystal's. Glassy ones have 0.15 to 0.4 of it, and some lie between.", "The hybrid's gaps of these glasses can miss those of real films by about 2 eV either way. Silica's is 9.9 eV against a measured 8.9 (Afanas'ev and Stesmans, 2000), and MgO's barriers on GaN are 2.3 eV for holes and 0.1 for electrons, against a measured 1.2 and 2.8 (Supardan and colleagues, 2019)."], "quench_ps": 14.4, "partly_crystallised": false, "density_g_cm3": 2.363, "optical_permittivity_zz": 2.249, "gap_ev": {"r2scan": 4.896, "hse06": 5.971, "dielectric_dependent_pbe0": 8.676, "dielectric_dependent_pbe0_with_vibrations": 7.979}, "cations": {"Mg": {"anions_around": 4.444, "median_bond_angstrom": 2.015}, "Si": {"anions_around": 4.037, "median_bond_angstrom": 1.624}}, "largest_force_left_ev_angstrom": 0.013, "structure_from_learned_potential": {"lattice_angstrom": [[11.858, 0.0, 0.0], [0.0, 11.858, 0.0], [0.0, 0.0, 11.858]], "sites_fractional": [["O", 0.1111, 0.5421, 0.8885], ["Mg", 0.4457, 0.4342, 0.05], ["O", 0.6819, 0.7123, 0.1522], ["O", 0.0164, 0.9299, 0.0325], ["Si", 0.9352, 0.9639, 0.1406], ["O", 0.8461, 0.0559, 0.0949], ["Si", 0.0473, 0.3793, 0.6196], ["Si", 0.0491, 0.3523, 0.3514], ["Si", 0.567, 0.2411, 0.0162], ["O", 0.5715, 0.3013, 0.5587], ["O", 0.0879, 0.4406, 0.0828], ["Mg", 0.4578, 0.3705, 0.4586], ["O", 0.1171, 0.8967, 0.6086], ["Si", 0.5974, 0.761, 0.669], ["O", 0.6003, 0.8805, 0.6037], ["O", 0.8057, 0.1992, 0.7572], ["Mg", 0.5913, 0.0188, 0.8095], ["Si", 0.5698, 0.1789, 0.6157], ["O", 0.6955, 0.7614, 0.7663], ["Si", 0.5582, 0.6404, 0.4447], ["O", 0.3142, 0.755, 0.8831], ["O", 0.1679, 0.326, 0.9088], ["O", 0.6043, 0.6531, 0.5854], ["O", 0.8723, 0.851, 0.1896], ["O", 0.425, 0.6751, 0.4345], ["Si", 0.0362, 0.9742, 0.9043], ["O", 0.2923, 0.4176, 0.7671], ["O", 0.11, 0.7056, 0.7241], ["Si", 0.0562, 0.5887, 0.7717], ["O", 0.6099, 0.6791, 0.9492], ["O", 0.625, 0.9111, 0.9388], ["Si", 0.8553, 0.0723, 0.7644], ["O", 0.3155, 0.2045, 0.7829], ["O", 0.9219, 0.8023, 0.6305], ["O", 0.4727, 0.0986, 0.2456], ["O", 0.2478, 0.076, 0.6213], ["O", 0.0611, 0.3824, 0.4846], ["Mg", 0.6278, 0.4676, 0.5981], ["Si", 0.5702, 0.6836, 0.0821], ["O", 0.1911, 0.1261, 0.3468], ["O", 0.3027, 0.2216, 0.1755], ["Si", 0.3556, 0.7383, 0.7554], ["Si", 0.0512, 0.0989, 0.3422], ["Si", 0.223, 0.3027, 0.7857], ["O", 0.2931, 0.4929, 0.0105], ["Mg", 0.8865, 0.5122, 0.9294], ["Mg", 0.692, 0.0084, 0.0626], ["Si", 0.1686, 0.4489, 0.9745], ["O", 0.0813, 0.5009, 0.6698], ["O", 0.6595, 0.0895, 0.5632], ["O", 0.1793, 0.3486, 0.306], ["O", 0.1603, 0.0059, 0.8688], ["Mg", 0.8589, 0.7666, 0.7863], ["O", 0.5663, 0.5022, 0.4448], ["O", 0.5445, 0.351, 0.9416], ["Si", 0.6468, 0.9652, 0.5051], ["Mg", 0.3371, 0.656, 0.0361], ["O", 0.7538, 0.9871, 0.7763], ["O", 0.6836, 0.1763, 0.008], ["O", 0.577, 0.1817, 0.752], ["O", 0.5104, 0.293, 0.1397], ["Mg", 0.5822, 0.3433, 0.7865], ["Mg", 0.0885, 0.0716, 0.6112], ["O", 0.0004, 0.8681, 0.8165], ["Mg", 0.8552, 0.2086, 0.0103], ["Si", 0.2347, 0.8471, 0.5483], ["O", 0.8789, 0.3622, 0.8751], ["O", 0.3083, 0.8257, 0.6619], ["O", 0.3624, 0.2458, 0.395], ["O", 0.9365, 0.0465, 0.6587], ["Si", 0.5272, 0.9789, 0.2815], ["O", 0.29, 0.7491, 0.1773], ["Si", 0.3727, 0.8513, 0.1386], ["O", 0.5427, 0.9832, 0.4163], ["Si", 0.2604, 0.2401, 0.306], ["Mg", 0.8391, 0.7144, 0.0972], ["O", 0.9017, 0.5577, 0.0878], ["O", 0.9191, 0.35, 0.6462], ["O", 0.9253, 0.6102, 0.8027], ["O", 0.4902, 0.7562, 0.7508], ["O", 0.3295, 0.9532, 0.0666], ["Si", 0.8323, 0.3323, 0.7517], ["O", 0.4666, 0.1411, 0.0191], ["Mg", 0.3243, 0.7822, 0.3511], ["Mg", 0.3309, 0.0836, 0.4708], ["O", 0.4107, 0.006, 0.7894], ["Mg", 0.3049, 0.9397, 0.9074], ["O", 0.1286, 0.2844, 0.6833], ["Mg", 0.7246, 0.8228, 0.2848], ["O", 0.7606, 0.9251, 0.445], ["O", 0.6374, 0.7216, 0.3768], ["O", 0.0214, 0.0386, 0.4582], ["O", 0.4877, 0.5777, 0.1013], ["Si", 0.6781, 0.7898, 0.9062], ["O", 0.9974, 0.2263, 0.3364], ["O", 0.9407, 0.0755, 0.8789], ["Si", 0.9603, 0.4415, 0.1397], ["O", 0.4419, 0.1238, 0.5984], ["O", 0.3462, 0.4546, 0.5521], ["O", 0.4756, 0.7854, 0.0752], ["O", 0.6378, 0.9521, 0.2113], ["Si", 0.0408, 0.8196, 0.692], ["O", 0.8926, 0.3325, 0.1054], ["O", 0.8083, 0.7748, 0.9453], ["Mg", 0.9006, 0.9423, 0.5304], ["O", 0.0173, 0.0238, 0.2351], ["O", 0.3333, 0.6154, 0.6917], ["Mg", 0.3008, 0.609, 0.5187], ["O", 0.982, 0.4454, 0.2782], ["O", 0.2084, 0.7328, 0.4781], ["O", 0.7209, 0.4037, 0.7205], ["Si", 0.3753, 0.4823, 0.6831], ["O", 0.4258, 0.888, 0.263], ["Si", 0.3523, 0.0959, 0.7061], ["Si", 0.4273, 0.1774, 0.1467], ["O", 0.2945, 0.9233, 0.4544], ["O", 0.5037, 0.4657, 0.7143]]}, "structure_after_r2scan": {"lattice_angstrom": [[12.099, 0.156, -0.344], [0.156, 11.544, -0.205], [-0.344, -0.205, 11.826]], "sites_fractional": [["O", 0.111, 0.5625, 0.8827], ["Mg", 0.4298, 0.4298, 0.0576], ["O", 0.673, 0.7101, 0.1525], ["O", 0.014, 0.9097, 0.0384], ["Si", 0.934, 0.9486, 0.1431], ["O", 0.8449, 0.0453, 0.0945], ["Si", 0.03, 0.3713, 0.612], ["Si", 0.0412, 0.3517, 0.3404], ["Si", 0.5231, 0.2218, 0.0123], ["O", 0.5749, 0.2917, 0.5553], ["O", 0.0829, 0.4415, 0.0683], ["Mg", 0.4598, 0.3562, 0.4501], ["O", 0.1178, 0.9022, 0.6021], ["Si", 0.5956, 0.7564, 0.668], ["O", 0.6026, 0.8717, 0.5979], ["O", 0.8323, 0.2165, 0.816], ["Mg", 0.631, 0.042, 0.8428], ["Si", 0.5754, 0.1767, 0.6258], ["O", 0.6986, 0.7576, 0.7649], ["Si", 0.5565, 0.6287, 0.4412], ["O", 0.3251, 0.7549, 0.8786], ["O", 0.1613, 0.3343, 0.888], ["O", 0.5981, 0.6414, 0.5859], ["O", 0.8675, 0.8431, 0.1936], ["O", 0.4254, 0.6677, 0.425], ["Si", 0.0573, 0.9654, 0.9239], ["O", 0.2851, 0.4225, 0.7488], ["O", 0.1149, 0.7056, 0.7041], ["Si", 0.0522, 0.5995, 0.7608], ["O", 0.6033, 0.6737, 0.9438], ["O", 0.6465, 0.9036, 0.9423], ["Si", 0.8831, 0.0854, 0.7852], ["O", 0.3152, 0.2071, 0.7825], ["O", 0.9226, 0.8282, 0.6272], ["O", 0.4743, 0.0938, 0.2369], ["O", 0.2556, 0.0726, 0.6198], ["O", 0.0343, 0.3767, 0.4764], ["Mg", 0.6226, 0.4558, 0.6012], ["Si", 0.5622, 0.688, 0.0744], ["O", 0.1816, 0.121, 0.3575], ["O", 0.2753, 0.1938, 0.1776], ["Si", 0.3622, 0.7427, 0.7516], ["Si", 0.046, 0.0974, 0.3431], ["Si", 0.221, 0.3069, 0.7715], ["O", 0.2819, 0.4941, 0.0094], ["Mg", 0.8825, 0.577, 0.9137], ["Mg", 0.6902, 0.9988, 0.0829], ["Si", 0.1587, 0.4565, 0.9636], ["O", 0.0629, 0.4947, 0.6672], ["O", 0.6697, 0.0823, 0.5857], ["O", 0.1732, 0.3454, 0.3147], ["O", 0.1805, 0.9979, 0.9147], ["Mg", 0.857, 0.8118, 0.7802], ["O", 0.5646, 0.4874, 0.4381], ["O", 0.522, 0.3414, 0.947], ["Si", 0.6496, 0.9624, 0.5124], ["Mg", 0.3251, 0.6601, 0.019], ["O", 0.79, 0.9901, 0.7957], ["O", 0.6329, 0.1404, 0.001], ["O", 0.5937, 0.1886, 0.7615], ["O", 0.4675, 0.2709, 0.1308], ["Mg", 0.5933, 0.3528, 0.8094], ["Mg", 0.0956, 0.0893, 0.6114], ["O", 0.0204, 0.8765, 0.815], ["Mg", 0.8775, 0.1837, 0.0089], ["Si", 0.233, 0.8491, 0.5437], ["O", 0.9096, 0.4247, 0.8566], ["O", 0.3097, 0.8305, 0.6585], ["O", 0.3581, 0.2324, 0.3929], ["O", 0.9486, 0.0726, 0.6721], ["Si", 0.532, 0.9806, 0.2896], ["O", 0.2926, 0.7616, 0.163], ["Si", 0.3816, 0.8584, 0.1466], ["O", 0.5458, 0.9978, 0.4247], ["Si", 0.2499, 0.229, 0.3078], ["Mg", 0.8265, 0.7035, 0.1092], ["O", 0.8968, 0.5578, 0.0788], ["O", 0.9105, 0.3311, 0.6457], ["O", 0.9308, 0.6502, 0.7812], ["O", 0.4943, 0.7607, 0.7482], ["O", 0.3415, 0.9841, 0.1013], ["Si", 0.8442, 0.3493, 0.7637], ["O", 0.4182, 0.1284, 0.9958], ["Mg", 0.3234, 0.7818, 0.3483], ["Mg", 0.3348, 0.0816, 0.4748], ["O", 0.4218, 0.0075, 0.7925], ["Mg", 0.3366, 0.9785, 0.9241], ["O", 0.1252, 0.2758, 0.6661], ["Mg", 0.7224, 0.813, 0.2993], ["O", 0.7588, 0.9225, 0.4503], ["O", 0.6365, 0.7088, 0.381], ["O", 0.0104, 0.0572, 0.4628], ["O", 0.4764, 0.5866, 0.0889], ["Si", 0.6825, 0.7736, 0.9048], ["O", 0.9923, 0.2237, 0.3115], ["O", 0.9713, 0.0795, 0.9005], ["Si", 0.9593, 0.4385, 0.1197], ["O", 0.4484, 0.1243, 0.6071], ["O", 0.3533, 0.4474, 0.5424], ["O", 0.4782, 0.8056, 0.0689], ["O", 0.642, 0.9479, 0.2279], ["Si", 0.0456, 0.826, 0.6847], ["O", 0.8967, 0.3235, 0.0857], ["O", 0.8099, 0.7415, 0.9461], ["Mg", 0.8972, 0.968, 0.5351], ["O", 0.0181, 0.0052, 0.2416], ["O", 0.342, 0.6168, 0.682], ["Mg", 0.3072, 0.6053, 0.5083], ["O", 0.9817, 0.4471, 0.2608], ["O", 0.2102, 0.7305, 0.4687], ["O", 0.7219, 0.4014, 0.7306], ["Si", 0.3774, 0.4777, 0.6764], ["O", 0.4389, 0.8788, 0.2746], ["Si", 0.3609, 0.0952, 0.7074], ["Si", 0.3879, 0.1321, 0.1331], ["O", 0.2921, 0.9215, 0.4507], ["O", 0.5026, 0.4559, 0.7176]]}, "run_times": ["r²SCAN and HSE06 on the channel's crystal in our DFT code (4 atoms): 11 s on 16 vCPUs (Intel Xeon).", "melt, quench and vibrations of the glass with PET-MAD, 6 runs (117 atoms): 1,470 to 2,475 s each on 4 vCPUs (AMD EPYC, Intel Xeon).", "r²SCAN relaxation of the glass in our DFT code, 6 runs (117 atoms): 83 to 596 s each on 16 vCPUs (AMD EPYC, Intel Xeon).", "levels of the glass in our DFT code, once with HSE06 and twice with dielectric-dependent PBE0, 6 runs (117 atoms): 192 to 571 s each on 16 vCPUs (AMD EPYC, Intel Xeon).", "melt and quench of the insulator on the channel with PET-MAD, 10 runs (307 atoms): 1,361 to 2,527 s each on 16 vCPUs (AMD EPYC, Intel Xeon).", "r²SCAN relaxation of the stack in our DFT code, 10 runs (397 atoms): 345 to 885 s each on 16 vCPUs (AMD EPYC, Intel Xeon)."]}